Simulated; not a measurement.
{"formula": "In2O3", "space_group": "Ia-3", "property": "point defect", "of": {"defect": "Cl on O's site"}, "method": {"name": "HSE06 supercell at one k-point, with the atoms relaxed from where r²SCAN left them after a search in PBEsol, and corrected for its size, with r²SCAN's changes of energy in a larger supercell of 160 atoms", "program": "VASP 6.6.1, with our DFT code for the band gap and the permittivities, and pydefect 0.10.1 for the correction", "known_error": "Twenty donors' levels were 0.13 eV from measured ones on average, but the eight deeper than 0.1 eV were 0.3 off and the worst 1.2; those tests had no larger supercell and no relaxation in the hybrid."}, "notes": ["Charges from +1 to −1 were calculated, in a supercell of 80 atoms whose images lie 10.2 Å apart. There, at one mean-value k-point, away from Γ, VASP relaxed twelve defect structures with PBEsol, and then, with r²SCAN, the best at each charge that the defect held. A relaxation stops, often at its first step in the second functional, once it is predicted to gain under 4 meV more in the first or 8 meV in the second, and that gain is counted. One that runs out of steps may have up to 50 meV left. The size correction (after Kumagai and Oba) uses a static permittivity of 10.5.", "A DX centre isn't ruled out, since the search has missed that deep state of charge −1 in other such donors. Only the nearest neighbours are listed, so longer bonds may be left out.", "The remaining notes are on the crystal's structure and ground state.", "The gap of an oxide of Zn, Cd, In or tetravalent Sn in r²SCAN is often half the real one."], "caution": "Some of these results are doubtful; see the notes after them.", "structure": {"cell": {"a": 10.158}, "sites": [["In", "8a", 0, 0, 0], ["In", "24d", 0.2839, 0, 0.25], ["O", "48e", 0.0954, 0.1402, 0.6321]], "relaxed_in": "r²SCAN", "starting_structure": "a measured one from the Crystallography Open Database"}, "values": {"host_band_gap_eV": 2.6, "stable_charges": [1, 0], "transition_levels": [{"charges": "+1/0", "above_valence_band_eV": 2.57, "below_conduction_band_eV": 0.03, "kind": "shallow donor"}]}, "ground_state": {"method": "r²SCAN", "program": "our DFT code", "energy_above_hull_meV_per_atom": 0, "magnetic_order": "none"}, "notes_on_the_results": {"notes": ["VASP then relaxed the perfect cell and two of the defect's structures in HSE06, on the same lattice. The perfect cell's atoms hardly moved. The valence-band top is the perfect cell's highest level, moved by r²SCAN's step from its k-point to the true top, and the gap of 2.6 eV is HSE06's by our DFT code.", "With r²SCAN, VASP also relaxed the states that are stable or nearly so in a larger supercell, of 160 atoms whose images lie 14.4 Å apart, and corrected them likewise. That changed their energies by −0.02 eV at +1. HSE06 wasn't run in that cell, and its energies at those charges are given the same changes.", "As the Fermi level rises through the gap, the defect's charge goes from +1 to 0. (+1/0) is shallow: no deeper state of its electron was found, and a hydrogen-like model with a calculated band mass of 0.21 free-electron masses binds it by roughly 0.026 eV. No negative state was found to be stable in the gap.", "Counting from the valence-band top, the study from r²SCAN's energies, in the same gap, has (+1/0) shallow, about 0.026 eV from the conduction-band bottom by a hydrogen-like model.", "At a charge of +1, it has 4 In at 2.40 to 2.64 Å and 3 O at 2.74 to 2.92 Å, where O had 4 In at 2.14 to 2.22 Å and 2 O at 2.80 to 2.83 Å, and lies 0.3 Å off the site.", "In HSE06 some of the charge is in a band at a charge of 0, so that state is left out.", "The defect's own relaxation in HSE06 gained 0.01 eV at +1.", "These further numbers aren't settled. A state at a charge of 0 isn't counted, since some of the charge is in a band. If it is counted, then by HSE06's own states, at +1 and 0, (+1/0) lies 0.65 eV inside the conduction band. The energy of so spread an electron depends on the cell. At its one k-point, the perfect crystal's lowest empty level lies 0.94 eV above the conduction-band bottom, and the electron gains up to 0.12 eV by exchange with itself.", "A shallow level's depth isn't the hybrid's own, since the model takes its mass and permittivity from the study in r²SCAN. HSE06 often makes so wide a gap too narrow, by a few tenths of an eV or, in the widest, by over 2 eV, so levels may lie further from one edge or both than is given, and one just inside the true gap may be missed."]}, "run_times": {"this_property": ["Our DFT code, r²SCAN single point (40 atoms, 3×3×3 k-mesh): 7 s on 4 vCPUs (AMD EPYC).", "Our DFT code, HSE06 single point with band energies (40 atoms, 3×3×3 k-mesh, bands at 4 k-points): 1.7 min on 32 vCPUs (AMD EPYC).", "Our DFT code, r²SCAN single point with band energies (40 atoms, 32 k-points, bands at 4 k-points): 18 s on 4 vCPUs (AMD EPYC).", "Our DFT code, r²SCAN DFPT Γ-point phonons, permittivity and Born charges with their ground state (40 atoms, 3×3×3 k-mesh, 3×3×3 k-mesh for the density and further k-points of its own for the field's response): 2.6 min on 16 vCPUs (AMD EPYC).", "pydefect, finite-size charge corrections, 13 runs: 2 to 3 s each on 4 vCPUs, summing to 29 s.", "Its runs, timed or not, include those on the perfect crystal, and the semilocal search for the defect's structures."]}}